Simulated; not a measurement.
{"formula": "Sc6MnGa2", "space_group": "P-62m", "property": "Bader charges", "method": {"name": "r²SCAN, with Bader's analysis of the density", "program": "our DFT code", "known_error": "In our tests on over 100 crystals, our DFT code's and VASP's mean charges of an element differed by 0.01 e in the median, and by about 0.3 e at most, in perchlorates, where our DFT code's match a calculation with all the electrons."}, "notes": ["Sites are numbered by element in the order of the structure's list, and are given only where an element's atoms differ by 0.05 e or more.", "A Bader charge is not an oxidation state: in a salt it's usually smaller, and in an alloy it also counts how the atoms share the space.", "Our own script averages the atoms' charges, and gives any maximum of the density on a bond between two like atoms of a non-metal or metalloid to those atoms.", "Electrons between the atoms, as in an electride, count as an atom's unless the density has a maximum there.", "The remaining notes are on the crystal's structure and ground state.", "r²SCAN can give a metal moments that are too large, or that the real one lacks, and can choose the wrong order."], "structure": {"cell": {"a": 7.847, "c": 3.567}, "sites": [["Sc", "3f", 0.3972, 0, 0], ["Sc", "3g", 0.7383, 0, 0.5], ["Mn", "1a", 0, 0, 0], ["Ga", "2d", "1/3", "2/3", 0.5]], "relaxed_in": "r²SCAN", "starting_structure": "a calculated one from the Alexandria database"}, "values": {"mean_charges_e": {"Sc": 1.25, "Mn": -2.97, "Ga": -2.28}, "charges_of_unlike_sites_e": {"Sc1": 1.32, "Sc2": 1.19}, "mean_basin_volumes_Å3": {"Sc": 14.3, "Mn": 36.2, "Ga": 34.2}}, "ground_state": {"method": "r²SCAN", "program": "our DFT code", "energy_above_hull_meV_per_atom": 34, "magnetic_order": "ferrimagnetic"}, "run_times": {"this_property": ["Our DFT code, r²SCAN single point with Bader charges (9 atoms, 686 k-points, spin-polarised): 39 s on 16 vCPUs (AMD EPYC)."]}}